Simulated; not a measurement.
{"formula": "HgCd4F10", "space_group": "R-3m", "property": "refractive index and optical absorption", "method": {"name": "r²SCAN with spin–orbit coupling, by independent particles, with the shift that would give HSE06's gap without the coupling, and without excitons, local fields or phonons", "program": "dft", "known_error": "In our tests it missed 15 measured gaps of compounds of Tl, Pb or Bi by 0.4 eV on average, mostly too low, and eight refractive indices were 4% too high."}, "notes": ["Each transition is smeared by 0.1 eV, which limits how well an onset is placed.", "The onsets rest on HSE06's gap, which is too narrow in such halides, and leave out excitons, which lower a real edge and so take back part of that error. In our tests on five, that gap lay from 1.5 eV under the measured edge of absorption to 0.3 above it.", "The remaining notes are on the crystal's structure and ground state.", "The gap of a halide in r²SCAN is typically 25 to 35% too narrow, by our tests.", "With spin–orbit coupling a gap in r²SCAN is usually too narrow, so it needn't be nearer the real one than the gap without."], "structure": {"cell": {"a": 3.831, "c": 47.008}, "sites": [["Hg", "3a", 0, 0, 0], ["Cd", "6c", 0, 0, 0.1995], ["Cd", "6c", 0, 0, 0.4014], ["F", "6c", 0, 0, 0.0519], ["F", "6c", 0, 0, 0.1501], ["F", "6c", 0, 0, 0.2489], ["F", "6c", 0, 0, 0.3516], ["F", "6c", 0, 0, 0.4508]], "relaxed_in": "r²SCAN", "starting_structure": "a calculated one from the Alexandria database"}, "values": {"refractive_index_at_long_wavelengths": 1.63, "electronic_permittivity": 2.66, "refractive_index_at_589_nm": 1.65, "birefringence_at_long_wavelengths": 0.0, "birefringence_at_589_nm": 0.001, "abbe_number": 51, "onset_of_direct_absorption_at_1_per_μm_eV": 4.85, "onset_above_band_gap_eV": 1.11, "onset_of_direct_absorption_at_10_per_μm_eV": 5.66, "direct_absorption_at_589_nm_per_μm": 0, "efficiency_of_an_ideal_solar_cell_0.5_μm_thick_by_direct_absorption_percent": 0.0}, "ground_state": {"method": "r²SCAN", "program": "dft", "energy_above_hull_meV_per_atom": 2, "magnetic_order": "none"}, "notes_on_the_results": {"notes": ["Every transition is moved up by 1.40 eV, which without the coupling would make the least direct gap 4.08 eV, as in HSE06. The coupling narrows r²SCAN's least direct gap by 0.34 eV, to 2.34 eV, which the shift makes 3.74 eV. It narrows r²SCAN's band gap by 0.34 eV, and the same change turns the 4.08 eV in HSE06 into 3.74 eV.", "Direct absorption that is under 1 per μm, but can still matter in a thick piece, begins at the least direct gap of 3.74 eV.", "Some polarisation reaches 1 per μm at 4.77 eV, and at 4.96 eV all of them do, a spread of 0.19 eV. By axis, it is first reached at 4.77 eV across c and 4.96 eV along c.", "Up to 11 eV, the mean ε₂, smoothed by 0.1 eV, has a peak of 1.4 at 9.2 eV.", "Without the coupling, by the same functional and shift, absorption would reach 1 per μm at 4.86 eV, which is 0.78 eV above its band gap of 4.08 eV; the spread between polarisations would be 0.16 eV; the index at 589 nm would be 1.65; the Abbe number would be 50.9; a film's efficiency would be 0.0%."]}, "run_times": {"this_property": ["r²SCAN single point, 2 runs (15 atoms): 3 s (49 k-points) and 7 s (200 k-points) on 4 vCPUs (AMD EPYC).", "HSE06 single point with band energies (15 atoms, 49 k-points, bands at 4 k-points): 39 s on 16 vCPUs (Intel Xeon).", "r²SCAN+SOC single point with band energies (15 atoms, 49 k-points, with a search for the band edges over many further k-points): 8 s on 16 vCPUs (Intel Xeon).", "r²SCAN+SOC single point with independent-particle optics (15 atoms, 100 k-points, 6,400-point k-mesh for the optics, 258 bands): 20 min on 16 vCPUs (Intel Xeon).", "r²SCAN single point with independent-particle optics (15 atoms, 100 k-points, 6,400-point k-mesh for the optics, 129 bands): 50 s on 16 vCPUs (AMD EPYC).", "r²SCAN single point with independent-particle optics (15 atoms, 100 k-points, 129 bands, k·p interpolation between the k-points): 25 s on 4 vCPUs (AMD EPYC).", "Together these used 5.8 vCPU-hours."]}}